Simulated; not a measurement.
{"material": "amorphous Y₀.₈Ta₀.₂O₁.₀₃N₀.₄₄ on 4H-SiC", "family": "amorphous insulators on GaN and silicon carbide", "design": {"channel": "4H-SiC", "host": "Y", "guest": "Ta", "share": 0.2, "nitrogen": 0.3}, "what": "one periodic stack of amorphous Y₀.₈Ta₀.₂O₁.₀₃N₀.₄₄ and 4H-SiC(0001), with two interfaces", "formula": "Ta8Y31C120H24N21O47Si120", "method": "Quenched from the melt with the learned potential PET-MAD, and partly relaxed in r²SCAN with the channel's inner planes held. The barriers use this stack's line-up, HSE06 edges for the channel, and dielectric-dependent PBE0 edges for the vibrating glass. The channel is two mirrored halves, whose backs are capped with hydrogen and face each other across a gap.", "check_against_measurements": {"summary": "Barriers for holes were compared with 18 photoemission values from three groups, mostly of simple oxides on GaN. A change of insulator within one group's values was 0.63 eV off, against 1.03 eV for predicting no change, but among the metal oxides alone it was hardly better than predicting no change. Barriers for electrons failed the same check (1.6 eV off, no better than no change), and oxynitrides, the interface's own dipole and the other properties are unchecked.", "properties": {"barrier for holes": {"bar": "missed, with an error in a change of 0.63 eV, where 0.5 was allowed and predicting no change gives 1.03", "least_change_taken_as_resolved": "0.65 eV"}}, "failed": {"barrier for electrons": "an error in a change of 1.63 eV, against a bar of 0.50 and 1.60 for predicting no change"}}, "known_limit": "Against 12 measured cases on GaN and SiC, ten of this method's conduction edges were within about 0.8 eV, as often high as low. MgO's was about 3 eV too low, and that of an oxide of Al and Ti 1.5 eV too high. So a change in the barrier for electrons between insulators was no better than predicting none.", "caveats": ["By our own rule, a cell is partly crystallised if its cations' strongest Bragg peak is over half a perfect crystal's. Glassy ones have 0.15 to 0.4 of it, and some lie between.", "The hybrid's gaps of these glasses can miss those of real films by about 2 eV either way. Silica's is 9.9 eV against a measured 8.9 (Afanas'ev and Stesmans, 2000), and MgO's barriers on GaN are 2.3 eV for holes and 0.1 for electrons, against a measured 1.2 and 2.8 (Supardan and colleagues, 2019)."], "quench_ps": 13.8, "partly_crystallised": false, "strongest_bragg_peak_of_the_cations": 0.418, "barriers_ev": {"electrons": 0.749, "holes": 0.335}, "r2scan_gap_at_one_k_point_ev": 1.083, "largest_force_left_ev_angstrom": 0.506, "structure_from_learned_potential": {"lattice_angstrom": [[9.228, 5.328, 0.0], [-9.228, 5.328, 0.0], [0.0, 0.0, 46.483]], "sites_fractional": [["Si", 0.002, 0.4989, 0.5895], ["Si", 0.1701, 0.838, 0.5925], ["Si", 0.0011, 0.0027, 0.5884], ["Si", 0.1674, 0.3337, 0.5878], ["Si", 0.334, 0.6635, 0.5897], ["Si", 0.3358, 0.1738, 0.5909], ["Si", 0.5071, 0.5073, 0.5891], ["Si", 0.673, 0.8394, 0.5894], ["Si", 0.5003, 0.0005, 0.5906], ["Si", 0.6658, 0.3373, 0.592], ["Si", 0.8351, 0.6688, 0.5911], ["Si", 0.834, 0.1694, 0.5892], ["C", 0.1688, 0.6702, 0.5771], ["C", 0.3342, 0.0032, 0.5773], ["C", 0.168, 0.1673, 0.5755], ["C", 0.337, 0.5009, 0.5755], ["C", 0.5016, 0.8335, 0.5767], ["C", 0.5021, 0.3379, 0.5761], ["C", 0.6718, 0.6723, 0.5758], ["C", 0.8358, 0.0037, 0.575], ["C", 0.6662, 0.1696, 0.5768], ["C", 0.8349, 0.502, 0.5771], ["C", 0.0026, 0.8346, 0.5772], ["C", 0.0007, 0.3344, 0.575], ["Si", 0.1669, 0.668, 0.536], ["Si", 0.3331, 0.0004, 0.5363], ["Si", 0.1671, 0.167, 0.5352], ["Si", 0.3337, 0.4997, 0.5351], ["Si", 0.5003, 0.8334, 0.5359], ["Si", 0.5004, 0.3339, 0.5357], ["Si", 0.6677, 0.6674, 0.5354], ["Si", 0.8335, 0.0005, 0.535], ["Si", 0.6662, 0.1675, 0.536], ["Si", 0.8331, 0.5001, 0.5362], ["Si", 0.0007, 0.833, 0.536], ["Si", 0.0001, 0.3333, 0.535], ["C", 0.1667, 0.5, 0.522], ["C", 0.3333, 0.8333, 0.522], ["C", 0.1667, 1.0, 0.522], ["C", 0.3333, 0.3333, 0.522], ["C", 0.5, 0.6667, 0.522], ["C", 0.5, 0.1667, 0.522], ["C", 0.6667, 0.5, 0.522], ["C", 0.8333, 0.8333, 0.522], ["C", 0.6667, 1.0, 0.522], ["C", 0.8333, 0.3333, 0.522], ["C", 0.0, 0.6667, 0.522], ["C", 0.0, 0.1667, 0.522], ["Si", 0.1667, 0.5, 0.4812], ["Si", 0.3333, 0.8333, 0.4812], ["Si", 0.1667, 1.0, 0.4812], ["Si", 0.3333, 0.3333, 0.4812], ["Si", 0.5, 0.6667, 0.4812], ["Si", 0.5, 0.1667, 0.4812], ["Si", 0.6667, 0.5, 0.4812], ["Si", 0.8333, 0.8333, 0.4812], ["Si", 0.6667, 1.0, 0.4812], ["Si", 0.8333, 0.3333, 0.4812], ["Si", 0.0, 0.6667, 0.4812], ["Si", 0.0, 0.1667, 0.4812], ["C", 0.1667, 0.6667, 0.4677], ["C", 0.3333, 0.0, 0.4677], ["C", 0.1667, 0.1667, 0.4677], ["C", 0.3333, 0.5, 0.4677], ["C", 0.5, 0.8333, 0.4677], ["C", 0.5, 0.3333, 0.4677], ["C", 0.6667, 0.6667, 0.4677], ["C", 0.8333, 0.0, 0.4677], ["C", 0.6667, 0.1667, 0.4677], ["C", 0.8333, 0.5, 0.4677], ["C", 0.0, 0.8333, 0.4677], ["C", 0.0, 0.3333, 0.4677], ["Si", 0.1667, 0.6667, 0.427], ["Si", 0.3333, 0.0, 0.427], ["Si", 0.1667, 0.1667, 0.427], ["Si", 0.3333, 0.5, 0.427], ["Si", 0.5, 0.8333, 0.427], ["Si", 0.5, 0.3333, 0.427], ["Si", 0.6667, 0.6667, 0.427], ["Si", 0.8333, 0.0, 0.427], ["Si", 0.6667, 0.1667, 0.427], ["Si", 0.8333, 0.5, 0.427], ["Si", 0.0, 0.8333, 0.427], ["Si", 0.0, 0.3333, 0.427], ["C", 1.0, 0.5, 0.4136], ["C", 0.1667, 0.8333, 0.4136], ["C", 0.0, 0.0, 0.4136], ["C", 0.1667, 0.3333, 0.4136], ["C", 0.3333, 0.6667, 0.4136], ["C", 0.3333, 0.1667, 0.4136], ["C", 0.5, 0.5, 0.4136], ["C", 0.6667, 0.8333, 0.4136], ["C", 0.5, 1.0, 0.4136], ["C", 0.6667, 0.3333, 0.4136], ["C", 0.8333, 0.6667, 0.4136], ["C", 0.8333, 0.1667, 0.4136], ["Si", 1.0, 0.5, 0.3729], ["Si", 0.1667, 0.8333, 0.3729], ["Si", 0.0, 0.0, 0.3729], ["Si", 0.1667, 0.3333, 0.3729], ["Si", 0.3333, 0.6667, 0.3729], ["Si", 0.3333, 0.1667, 0.3729], ["Si", 0.5, 0.5, 0.3729], ["Si", 0.6667, 0.8333, 0.3729], ["Si", 0.5, 1.0, 0.3729], ["Si", 0.6667, 0.3333, 0.3729], ["Si", 0.8333, 0.6667, 0.3729], ["Si", 0.8333, 0.1667, 0.3729], ["C", 0.1667, 0.6667, 0.3593], ["C", 0.3333, 0.0, 0.3593], ["C", 0.1667, 0.1667, 0.3593], ["C", 0.3333, 0.5, 0.3593], ["C", 0.5, 0.8333, 0.3593], ["C", 0.5, 0.3333, 0.3593], ["C", 0.6667, 0.6667, 0.3593], ["C", 0.8333, 0.0, 0.3593], ["C", 0.6667, 0.1667, 0.3593], ["C", 0.8333, 0.5, 0.3593], ["C", 0.0, 0.8333, 0.3593], ["C", 0.0, 0.3333, 0.3593], ["H", 0.1667, 0.6667, 0.3363], ["H", 0.3333, 0.0, 0.3363], ["H", 0.1667, 0.1667, 0.3363], ["H", 0.3333, 0.5, 0.3363], ["H", 0.5, 0.8333, 0.3363], ["H", 0.5, 0.3333, 0.3363], ["H", 0.6667, 0.6667, 0.3363], ["H", 0.8333, 0.0, 0.3363], ["H", 0.6667, 0.1667, 0.3363], ["H", 0.8333, 0.5, 0.3363], ["H", 0.0, 0.8333, 0.3363], ["H", 0.0, 0.3333, 0.3363], ["Si", 0.9982, 0.499, 0.0003], ["Si", 0.1711, 0.8382, 0.9961], ["Si", 0.9999, 0.0015, 0.9973], ["Si", 0.1673, 0.342, 0.9978], ["Si", 0.3434, 0.675, 0.9991], ["Si", 0.3304, 0.1706, 0.0011], ["Si", 0.4936, 0.4941, 0.001], ["Si", 0.6694, 0.8408, 0.0018], ["Si", 0.5003, 0.0076, 0.9996], ["Si", 0.6661, 0.3349, 0.9983], ["Si", 0.8404, 0.6649, 0.9992], ["Si", 0.8244, 0.1622, 0.9972], ["C", 0.1701, 0.6703, 0.0119], ["C", 0.3316, 0.0018, 0.0136], ["C", 0.1629, 0.1701, 0.013], ["C", 0.3337, 0.5045, 0.014], ["C", 0.5031, 0.8416, 0.0142], ["C", 0.5001, 0.3335, 0.0143], ["C", 0.6682, 0.6664, 0.013], ["C", 0.8372, 0.0037, 0.0136], ["C", 0.666, 0.1699, 0.0136], ["C", 0.833, 0.4999, 0.0141], ["C", 0.0038, 0.8358, 0.0119], ["C", 0.9958, 0.3311, 0.0128], ["Si", 0.1675, 0.6678, 0.0531], ["Si", 0.3325, 0.9996, 0.0537], ["Si", 0.1651, 0.1671, 0.0534], ["Si", 0.3327, 0.5004, 0.054], ["Si", 0.5007, 0.8349, 0.0543], ["Si", 0.5003, 0.3331, 0.0543], ["Si", 0.6673, 0.6672, 0.0538], ["Si", 0.8345, 0.0011, 0.0538], ["Si", 0.6669, 0.1675, 0.0536], ["Si", 0.833, 0.4997, 0.0541], ["Si", 0.0014, 0.8342, 0.0531], ["Si", 0.9988, 0.3321, 0.0532], ["C", 0.1667, 0.5, 0.0676], ["C", 0.3333, 0.8333, 0.0676], ["C", 0.1667, 1.0, 0.0676], ["C", 0.3333, 0.3333, 0.0676], ["C", 0.5, 0.6667, 0.0676], ["C", 0.5, 0.1667, 0.0676], ["C", 0.6667, 0.5, 0.0676], ["C", 0.8333, 0.8333, 0.0676], ["C", 0.6667, 1.0, 0.0676], ["C", 0.8333, 0.3333, 0.0676], ["C", 0.0, 0.6667, 0.0676], ["C", 0.0, 0.1667, 0.0676], ["Si", 0.1667, 0.5, 0.1083], ["Si", 0.3333, 0.8333, 0.1083], ["Si", 0.1667, 1.0, 0.1083], ["Si", 0.3333, 0.3333, 0.1083], ["Si", 0.5, 0.6667, 0.1083], ["Si", 0.5, 0.1667, 0.1083], ["Si", 0.6667, 0.5, 0.1083], ["Si", 0.8333, 0.8333, 0.1083], ["Si", 0.6667, 1.0, 0.1083], ["Si", 0.8333, 0.3333, 0.1083], ["Si", 0.0, 0.6667, 0.1083], ["Si", 0.0, 0.1667, 0.1083], ["C", 0.1667, 0.6667, 0.1219], ["C", 0.3333, 0.0, 0.1219], ["C", 0.1667, 0.1667, 0.1219], ["C", 0.3333, 0.5, 0.1219], ["C", 0.5, 0.8333, 0.1219], ["C", 0.5, 0.3333, 0.1219], ["C", 0.6667, 0.6667, 0.1219], ["C", 0.8333, 0.0, 0.1219], ["C", 0.6667, 0.1667, 0.1219], ["C", 0.8333, 0.5, 0.1219], ["C", 0.0, 0.8333, 0.1219], ["C", 0.0, 0.3333, 0.1219], ["Si", 0.1667, 0.6667, 0.1625], ["Si", 0.3333, 0.0, 0.1625], ["Si", 0.1667, 0.1667, 0.1625], ["Si", 0.3333, 0.5, 0.1625], ["Si", 0.5, 0.8333, 0.1625], ["Si", 0.5, 0.3333, 0.1625], ["Si", 0.6667, 0.6667, 0.1625], ["Si", 0.8333, 0.0, 0.1625], ["Si", 0.6667, 0.1667, 0.1625], ["Si", 0.8333, 0.5, 0.1625], ["Si", 0.0, 0.8333, 0.1625], ["Si", 0.0, 0.3333, 0.1625], ["C", 1.0, 0.5, 0.1759], ["C", 0.1667, 0.8333, 0.1759], ["C", 0.0, 0.0, 0.1759], ["C", 0.1667, 0.3333, 0.1759], ["C", 0.3333, 0.6667, 0.1759], ["C", 0.3333, 0.1667, 0.1759], ["C", 0.5, 0.5, 0.1759], ["C", 0.6667, 0.8333, 0.1759], ["C", 0.5, 1.0, 0.1759], ["C", 0.6667, 0.3333, 0.1759], ["C", 0.8333, 0.6667, 0.1759], ["C", 0.8333, 0.1667, 0.1759], ["Si", 1.0, 0.5, 0.2167], ["Si", 0.1667, 0.8333, 0.2167], ["Si", 0.0, 0.0, 0.2167], ["Si", 0.1667, 0.3333, 0.2167], ["Si", 0.3333, 0.6667, 0.2167], ["Si", 0.3333, 0.1667, 0.2167], ["Si", 0.5, 0.5, 0.2167], ["Si", 0.6667, 0.8333, 0.2167], ["Si", 0.5, 1.0, 0.2167], ["Si", 0.6667, 0.3333, 0.2167], ["Si", 0.8333, 0.6667, 0.2167], ["Si", 0.8333, 0.1667, 0.2167], ["C", 0.1667, 0.6667, 0.2302], ["C", 0.3333, 0.0, 0.2302], ["C", 0.1667, 0.1667, 0.2302], ["C", 0.3333, 0.5, 0.2302], ["C", 0.5, 0.8333, 0.2302], ["C", 0.5, 0.3333, 0.2302], ["C", 0.6667, 0.6667, 0.2302], ["C", 0.8333, 0.0, 0.2302], ["C", 0.6667, 0.1667, 0.2302], ["C", 0.8333, 0.5, 0.2302], ["C", 0.0, 0.8333, 0.2302], ["C", 0.0, 0.3333, 0.2302], ["H", 0.1667, 0.6667, 0.2533], ["H", 0.3333, 0.0, 0.2533], ["H", 0.1667, 0.1667, 0.2533], ["H", 0.3333, 0.5, 0.2533], ["H", 0.5, 0.8333, 0.2533], ["H", 0.5, 0.3333, 0.2533], ["H", 0.6667, 0.6667, 0.2533], ["H", 0.8333, 0.0, 0.2533], ["H", 0.6667, 0.1667, 0.2533], ["H", 0.8333, 0.5, 0.2533], ["H", 0.0, 0.8333, 0.2533], ["H", 0.0, 0.3333, 0.2533], ["O", 0.4744, 0.9691, 0.6866], ["Y", 0.646, 0.9562, 0.8415], ["Y", 0.6306, 0.7204, 0.7809], ["O", 0.6712, 0.3403, 0.9641], ["Y", 0.0808, 0.4339, 0.7868], ["O", 0.6974, 0.85, 0.6246], ["O", 0.6503, 0.1559, 0.8286], ["O", 0.8775, 0.8328, 0.7743], ["N", 0.4707, 0.3342, 0.73], ["Y", 0.8303, 0.4319, 0.9294], ["N", 0.6171, 0.7202, 0.7342], ["O", 0.9921, 0.5017, 0.9658], ["N", 0.6558, 0.5355, 0.6784], ["O", 0.137, 0.9891, 0.8285], ["Y", 0.0668, 0.0787, 0.8638], ["Y", 0.997, 0.1978, 0.9383], ["O", 0.3404, 0.5828, 0.793], ["Y", 0.3417, 0.7988, 0.6565], ["O", 0.5724, 0.8911, 0.8874], ["O", 0.3166, 0.8675, 0.8288], ["N", 0.8352, 0.1619, 0.6256], ["Y", 0.3931, 0.0609, 0.7192], ["O", 0.1726, 0.3092, 0.8414], ["Y", 0.8592, 0.8167, 0.7238], ["Y", 0.707, 0.4016, 0.7152], ["O", 0.0066, 0.4851, 0.6242], ["O", 0.9903, 0.9954, 0.962], ["O", 0.8916, 0.6429, 0.8282], ["O", 0.9387, 0.1994, 0.7812], ["Ta", 0.5243, 0.3136, 0.8839], ["O", 0.499, 0.2246, 0.6798], ["Y", 0.0854, 0.7615, 0.8519], ["O", 0.0014, 0.0073, 0.6238], ["O", 0.1392, 0.2272, 0.901], ["O", 0.7471, 0.0459, 0.6796], ["Y", 0.179, 0.6033, 0.9374], ["Ta", 0.5168, 0.6837, 0.889], ["O", 0.1834, 0.9577, 0.6992], ["O", 0.5983, 0.9084, 0.7931], ["N", 0.2818, 0.2423, 0.7892], ["O", 0.3709, 0.8534, 0.7399], ["Y", 0.6054, 0.9137, 0.7175], ["Ta", 0.661, 0.6838, 0.9582], ["N", 0.667, 0.7595, 0.9215], ["Y", 0.1717, 0.4334, 0.6515], ["O", 0.0364, 0.5029, 0.8441], ["Y", 0.9246, 0.5555, 0.6589], ["Y", 0.3375, 0.3485, 0.9325], ["O", 0.4676, 0.2947, 0.8447], ["O", 0.5338, 0.6785, 0.848], ["O", 0.8448, 0.3979, 0.7904], ["Y", 0.386, 0.4442, 0.8229], ["Y", 0.6449, 0.1575, 0.6572], ["O", 0.3264, 0.641, 0.6244], ["Y", 0.4627, 0.5219, 0.709], ["Ta", 0.3511, 0.043, 0.9443], ["N", 0.1772, 0.3645, 0.9618], ["Y", 0.1234, 0.4192, 0.8761], ["N", 0.3214, 0.5904, 0.9001], ["Y", 0.9187, 0.2326, 0.7157], ["Ta", 0.6736, 0.6905, 0.6549], ["O", 0.0857, 0.4322, 0.7379], ["Y", 0.6227, 0.952, 0.9363], ["Y", 0.0131, 0.0561, 0.7959], ["O", 0.984, 0.3668, 0.9135], ["O", 0.8297, 0.6694, 0.6265], ["Y", 0.804, 0.409, 0.8386], ["N", 0.828, 0.6599, 0.962], ["N", 0.7938, 0.1264, 0.9615], ["O", 0.4951, 0.9878, 0.6254], ["O", 0.3716, 0.6996, 0.9648], ["N", 0.1823, 0.8525, 0.9581], ["N", 0.4992, 0.5008, 0.9645], ["Y", 0.8896, 0.6225, 0.7809], ["O", 0.5058, 0.475, 0.8959], ["O", 0.5284, 0.5302, 0.6245], ["Y", 0.1625, 0.0255, 0.657], ["O", 0.8292, 0.3513, 0.6829], ["O", 0.1741, 0.8465, 0.6285], ["N", 0.7166, 0.3644, 0.8852], ["O", 0.8489, 0.852, 0.6717], ["Y", 0.7132, 0.161, 0.7817], ["Y", 0.1263, 0.6501, 0.7257], ["N", 0.3274, 0.1789, 0.9648], ["N", 0.897, 0.6166, 0.7284], ["O", 0.8506, 0.0167, 0.7285], ["O", 0.0405, 0.1853, 0.6705], ["N", 0.4924, 0.0135, 0.9629], ["N", 0.3339, 0.1937, 0.6274], ["O", 0.1144, 0.6592, 0.7763], ["O", 0.3459, 0.3956, 0.6697], ["O", 0.4804, 0.1381, 0.777], ["O", 0.0398, 0.8881, 0.8849], ["Ta", 0.8698, 0.0452, 0.6508], ["O", 0.0207, 0.6423, 0.9114], ["Y", 0.371, 0.09, 0.8206], ["Y", 0.9933, 0.815, 0.9292], ["Y", 0.3487, 0.7895, 0.7871], ["N", 0.3981, 0.1488, 0.9074], ["N", 0.5922, 0.4937, 0.7899], ["O", 0.6928, 0.179, 0.7325], ["O", 0.5329, 0.7194, 0.6744], ["Ta", 0.4637, 0.3128, 0.7708], ["Ta", 0.4894, 0.3458, 0.6509], ["N", 0.1511, 0.6038, 0.6772], ["O", 0.8735, 0.0188, 0.8368], ["N", 0.6493, 0.342, 0.6284]]}, "structure_after_r2scan": {"lattice_angstrom": [[9.228, 5.328, 0.0], [-9.228, 5.328, 0.0], [0.0, 0.0, 46.483]], "sites_fractional": [["Si", 0.0002, 0.4989, 0.5896], ["Si", 0.1656, 0.8371, 0.5915], ["Si", 0.9965, 0.9968, 0.5883], ["Si", 0.1659, 0.3301, 0.5812], ["Si", 0.33, 0.6642, 0.591], ["Si", 0.3358, 0.1704, 0.5903], ["Si", 0.5061, 0.5033, 0.5893], ["Si", 0.6695, 0.8345, 0.5897], ["Si", 0.4956, 0.996, 0.5907], ["Si", 0.665, 0.3334, 0.5921], ["Si", 0.8325, 0.6651, 0.591], ["Si", 0.8297, 0.1628, 0.5901], ["C", 0.1664, 0.6685, 0.5771], ["C", 0.3321, 0.001, 0.5766], ["C", 0.1654, 0.1632, 0.5753], ["C", 0.3346, 0.4994, 0.5766], ["C", 0.4989, 0.8299, 0.5772], ["C", 0.5014, 0.3356, 0.576], ["C", 0.6688, 0.6685, 0.5759], ["C", 0.8327, 0.9997, 0.5752], ["C", 0.6642, 0.1655, 0.5772], ["C", 0.8333, 0.4989, 0.577], ["C", 0.9985, 0.8315, 0.5765], ["C", 0.9985, 0.3313, 0.5757], ["Si", 0.1667, 0.6682, 0.5362], ["Si", 0.3334, 0.0002, 0.5361], ["Si", 0.1664, 0.1653, 0.5344], ["Si", 0.3343, 0.5006, 0.5347], ["Si", 0.4996, 0.8329, 0.5361], ["Si", 0.5012, 0.3336, 0.5357], ["Si", 0.6677, 0.667, 0.5356], ["Si", 0.8323, 0.9992, 0.5352], ["Si", 0.6656, 0.1662, 0.5363], ["Si", 0.833, 0.5, 0.5362], ["Si", 0.9993, 0.8321, 0.5358], ["Si", 0.9988, 0.3327, 0.5345], ["C", 0.1667, 0.5, 0.522], ["C", 0.3333, 0.8333, 0.522], ["C", 0.1667, 1.0, 0.522], ["C", 0.3333, 0.3333, 0.522], ["C", 0.5, 0.6667, 0.522], ["C", 0.5, 0.1667, 0.522], ["C", 0.6667, 0.5, 0.522], ["C", 0.8333, 0.8333, 0.522], ["C", 0.6667, 1.0, 0.522], ["C", 0.8333, 0.3333, 0.522], ["C", 0.0, 0.6667, 0.522], ["C", 0.0, 0.1667, 0.522], ["Si", 0.1667, 0.5, 0.4812], ["Si", 0.3333, 0.8333, 0.4812], ["Si", 0.1667, 1.0, 0.4812], ["Si", 0.3333, 0.3333, 0.4812], ["Si", 0.5, 0.6667, 0.4812], ["Si", 0.5, 0.1667, 0.4812], ["Si", 0.6667, 0.5, 0.4812], ["Si", 0.8333, 0.8333, 0.4812], ["Si", 0.6667, 1.0, 0.4812], ["Si", 0.8333, 0.3333, 0.4812], ["Si", 0.0, 0.6667, 0.4812], ["Si", 0.0, 0.1667, 0.4812], ["C", 0.1667, 0.6667, 0.4677], ["C", 0.3333, 0.0, 0.4677], ["C", 0.1667, 0.1667, 0.4677], ["C", 0.3333, 0.5, 0.4677], ["C", 0.5, 0.8333, 0.4677], ["C", 0.5, 0.3333, 0.4677], ["C", 0.6667, 0.6667, 0.4677], ["C", 0.8333, 0.0, 0.4677], ["C", 0.6667, 0.1667, 0.4677], ["C", 0.8333, 0.5, 0.4677], ["C", 0.0, 0.8333, 0.4677], ["C", 0.0, 0.3333, 0.4677], ["Si", 0.1667, 0.6667, 0.427], ["Si", 0.3333, 0.0, 0.427], ["Si", 0.1667, 0.1667, 0.427], ["Si", 0.3333, 0.5, 0.427], ["Si", 0.5, 0.8333, 0.427], ["Si", 0.5, 0.3333, 0.427], ["Si", 0.6667, 0.6667, 0.427], ["Si", 0.8333, 0.0, 0.427], ["Si", 0.6667, 0.1667, 0.427], ["Si", 0.8333, 0.5, 0.427], ["Si", 0.0, 0.8333, 0.427], ["Si", 0.0, 0.3333, 0.427], ["C", 1.0, 0.5, 0.4136], ["C", 0.1667, 0.8333, 0.4136], ["C", 0.0, 0.0, 0.4136], ["C", 0.1667, 0.3333, 0.4136], ["C", 0.3333, 0.6667, 0.4136], ["C", 0.3333, 0.1667, 0.4136], ["C", 0.5, 0.5, 0.4136], ["C", 0.6667, 0.8333, 0.4136], ["C", 0.5, 1.0, 0.4136], ["C", 0.6667, 0.3333, 0.4136], ["C", 0.8333, 0.6667, 0.4136], ["C", 0.8333, 0.1667, 0.4136], ["Si", 1.0, 0.5, 0.3729], ["Si", 0.1667, 0.8333, 0.3729], ["Si", 0.0, 0.0, 0.3729], ["Si", 0.1667, 0.3333, 0.3729], ["Si", 0.3333, 0.6667, 0.3729], ["Si", 0.3333, 0.1667, 0.3729], ["Si", 0.5, 0.5, 0.3729], ["Si", 0.6667, 0.8333, 0.3729], ["Si", 0.5, 1.0, 0.3729], ["Si", 0.6667, 0.3333, 0.3729], ["Si", 0.8333, 0.6667, 0.3729], ["Si", 0.8333, 0.1667, 0.3729], ["C", 0.1667, 0.6667, 0.3593], ["C", 0.3333, 0.0, 0.3593], ["C", 0.1667, 0.1667, 0.3593], ["C", 0.3333, 0.5, 0.3593], ["C", 0.5, 0.8333, 0.3593], ["C", 0.5, 0.3333, 0.3593], ["C", 0.6667, 0.6667, 0.3593], ["C", 0.8333, 0.0, 0.3593], ["C", 0.6667, 0.1667, 0.3593], ["C", 0.8333, 0.5, 0.3593], ["C", 0.0, 0.8333, 0.3593], ["C", 0.0, 0.3333, 0.3593], ["H", 0.1667, 0.6667, 0.3363], ["H", 0.3333, 0.0, 0.3363], ["H", 0.1667, 0.1667, 0.3363], ["H", 0.3333, 0.5, 0.3363], ["H", 0.5, 0.8333, 0.3363], ["H", 0.5, 0.3333, 0.3363], ["H", 0.6667, 0.6667, 0.3363], ["H", 0.8333, 0.0, 0.3363], ["H", 0.6667, 0.1667, 0.3363], ["H", 0.8333, 0.5, 0.3363], ["H", 0.0, 0.8333, 0.3363], ["H", 0.0, 0.3333, 0.3363], ["Si", 0.9956, 0.4958, 0.0001], ["Si", 0.1705, 0.8345, 0.9968], ["Si", 0.004, 0.9997, 0.9988], ["Si", 0.1642, 0.338, 0.9978], ["Si", 0.348, 0.6763, 0.9991], ["Si", 0.3301, 0.1705, 0.0011], ["Si", 0.49, 0.4883, 0.0001], ["Si", 0.6813, 0.8744, 0.9995], ["Si", 0.4987, 0.0095, 0.9997], ["Si", 0.6685, 0.3332, 0.9987], ["Si", 0.8419, 0.6638, 0.9981], ["Si", 0.8208, 0.1503, 0.0014], ["C", 0.1714, 0.6668, 0.0112], ["C", 0.3303, 0.0015, 0.0135], ["C", 0.1646, 0.1704, 0.0133], ["C", 0.3335, 0.503, 0.0133], ["C", 0.5052, 0.8446, 0.0136], ["C", 0.5021, 0.3328, 0.0141], ["C", 0.6685, 0.6741, 0.0087], ["C", 0.8464, 0.0042, 0.0169], ["C", 0.6657, 0.1684, 0.0142], ["C", 0.8325, 0.4999, 0.014], ["C", 0.0033, 0.8322, 0.012], ["C", 0.9933, 0.3279, 0.0125], ["Si", 0.1678, 0.6671, 0.0531], ["Si", 0.3323, 0.9997, 0.0539], ["Si", 0.1654, 0.1671, 0.0537], ["Si", 0.3326, 0.4997, 0.0538], ["Si", 0.5012, 0.8356, 0.0542], ["Si", 0.5001, 0.3328, 0.0542], ["Si", 0.667, 0.6697, 0.0534], ["Si", 0.8357, 0.0004, 0.0557], ["Si", 0.6665, 0.1674, 0.0543], ["Si", 0.8332, 0.5, 0.0541], ["Si", 0.0013, 0.833, 0.0533], ["Si", 0.998, 0.331, 0.0536], ["C", 0.1667, 0.5, 0.0676], ["C", 0.3333, 0.8333, 0.0676], ["C", 0.1667, 1.0, 0.0676], ["C", 0.3333, 0.3333, 0.0676], ["C", 0.5, 0.6667, 0.0676], ["C", 0.5, 0.1667, 0.0676], ["C", 0.6667, 0.5, 0.0676], ["C", 0.8333, 0.8333, 0.0676], ["C", 0.6667, 1.0, 0.0676], ["C", 0.8333, 0.3333, 0.0676], ["C", 0.0, 0.6667, 0.0676], ["C", 0.0, 0.1667, 0.0676], ["Si", 0.1667, 0.5, 0.1083], ["Si", 0.3333, 0.8333, 0.1083], ["Si", 0.1667, 1.0, 0.1083], ["Si", 0.3333, 0.3333, 0.1083], ["Si", 0.5, 0.6667, 0.1083], ["Si", 0.5, 0.1667, 0.1083], ["Si", 0.6667, 0.5, 0.1083], ["Si", 0.8333, 0.8333, 0.1083], ["Si", 0.6667, 1.0, 0.1083], ["Si", 0.8333, 0.3333, 0.1083], ["Si", 0.0, 0.6667, 0.1083], ["Si", 0.0, 0.1667, 0.1083], ["C", 0.1667, 0.6667, 0.1219], ["C", 0.3333, 0.0, 0.1219], ["C", 0.1667, 0.1667, 0.1219], ["C", 0.3333, 0.5, 0.1219], ["C", 0.5, 0.8333, 0.1219], ["C", 0.5, 0.3333, 0.1219], ["C", 0.6667, 0.6667, 0.1219], ["C", 0.8333, 0.0, 0.1219], ["C", 0.6667, 0.1667, 0.1219], ["C", 0.8333, 0.5, 0.1219], ["C", 0.0, 0.8333, 0.1219], ["C", 0.0, 0.3333, 0.1219], ["Si", 0.1667, 0.6667, 0.1625], ["Si", 0.3333, 0.0, 0.1625], ["Si", 0.1667, 0.1667, 0.1625], ["Si", 0.3333, 0.5, 0.1625], ["Si", 0.5, 0.8333, 0.1625], ["Si", 0.5, 0.3333, 0.1625], ["Si", 0.6667, 0.6667, 0.1625], ["Si", 0.8333, 0.0, 0.1625], ["Si", 0.6667, 0.1667, 0.1625], ["Si", 0.8333, 0.5, 0.1625], ["Si", 0.0, 0.8333, 0.1625], ["Si", 0.0, 0.3333, 0.1625], ["C", 1.0, 0.5, 0.1759], ["C", 0.1667, 0.8333, 0.1759], ["C", 0.0, 0.0, 0.1759], ["C", 0.1667, 0.3333, 0.1759], ["C", 0.3333, 0.6667, 0.1759], ["C", 0.3333, 0.1667, 0.1759], ["C", 0.5, 0.5, 0.1759], ["C", 0.6667, 0.8333, 0.1759], ["C", 0.5, 1.0, 0.1759], ["C", 0.6667, 0.3333, 0.1759], ["C", 0.8333, 0.6667, 0.1759], ["C", 0.8333, 0.1667, 0.1759], ["Si", 1.0, 0.5, 0.2167], ["Si", 0.1667, 0.8333, 0.2167], ["Si", 0.0, 0.0, 0.2167], ["Si", 0.1667, 0.3333, 0.2167], ["Si", 0.3333, 0.6667, 0.2167], ["Si", 0.3333, 0.1667, 0.2167], ["Si", 0.5, 0.5, 0.2167], ["Si", 0.6667, 0.8333, 0.2167], ["Si", 0.5, 1.0, 0.2167], ["Si", 0.6667, 0.3333, 0.2167], ["Si", 0.8333, 0.6667, 0.2167], ["Si", 0.8333, 0.1667, 0.2167], ["C", 0.1667, 0.6667, 0.2302], ["C", 0.3333, 0.0, 0.2302], ["C", 0.1667, 0.1667, 0.2302], ["C", 0.3333, 0.5, 0.2302], ["C", 0.5, 0.8333, 0.2302], ["C", 0.5, 0.3333, 0.2302], ["C", 0.6667, 0.6667, 0.2302], ["C", 0.8333, 0.0, 0.2302], ["C", 0.6667, 0.1667, 0.2302], ["C", 0.8333, 0.5, 0.2302], ["C", 0.0, 0.8333, 0.2302], ["C", 0.0, 0.3333, 0.2302], ["H", 0.1667, 0.6667, 0.2533], ["H", 0.3333, 0.0, 0.2533], ["H", 0.1667, 0.1667, 0.2533], ["H", 0.3333, 0.5, 0.2533], ["H", 0.5, 0.8333, 0.2533], ["H", 0.5, 0.3333, 0.2533], ["H", 0.6667, 0.6667, 0.2533], ["H", 0.8333, 0.0, 0.2533], ["H", 0.6667, 0.1667, 0.2533], ["H", 0.8333, 0.5, 0.2533], ["H", 0.0, 0.8333, 0.2533], ["H", 0.0, 0.3333, 0.2533], ["O", 0.4723, 0.9504, 0.6859], ["Y", 0.6208, 0.9215, 0.8416], ["Y", 0.6066, 0.6812, 0.7819], ["O", 0.6754, 0.3293, 0.9644], ["Y", 0.0649, 0.3951, 0.783], ["O", 0.693, 0.8411, 0.6251], ["O", 0.6224, 0.1202, 0.8289], ["O", 0.8541, 0.795, 0.7744], ["N", 0.4478, 0.2972, 0.7299], ["Y", 0.8202, 0.4322, 0.9283], ["N", 0.5927, 0.6805, 0.7356], ["O", 0.9824, 0.4912, 0.9656], ["N", 0.6509, 0.5171, 0.678], ["O", 0.1174, 0.9653, 0.8291], ["Y", 0.0443, 0.0523, 0.8642], ["Y", 0.9682, 0.1724, 0.9408], ["O", 0.3176, 0.5491, 0.7931], ["Y", 0.3017, 0.8033, 0.6574], ["O", 0.5386, 0.8552, 0.8878], ["O", 0.2895, 0.8306, 0.8286], ["N", 0.8326, 0.1536, 0.6264], ["Y", 0.3893, 0.0341, 0.7187], ["O", 0.1516, 0.2857, 0.8452], ["Y", 0.8282, 0.7753, 0.7245], ["Y", 0.6906, 0.3729, 0.716], ["O", 0.0016, 0.4784, 0.6241], ["O", 0.9907, 0.9889, 0.9636], ["O", 0.8684, 0.6121, 0.8277], ["O", 0.9132, 0.1613, 0.7786], ["Ta", 0.5019, 0.2866, 0.8839], ["O", 0.486, 0.2063, 0.6787], ["Y", 0.0597, 0.7272, 0.853], ["O", 0.9987, 0.0014, 0.6235], ["O", 0.1029, 0.1908, 0.9046], ["O", 0.74, 0.0298, 0.6797], ["Y", 0.1728, 0.5907, 0.9394], ["Ta", 0.4908, 0.6481, 0.8893], ["O", 0.2, 0.9213, 0.6906], ["O", 0.5764, 0.8724, 0.7942], ["N", 0.2471, 0.2147, 0.7885], ["O", 0.3527, 0.821, 0.7392], ["Y", 0.5846, 0.8731, 0.7156], ["Ta", 0.6551, 0.6673, 0.9586], ["N", 0.6435, 0.7334, 0.9217], ["Y", 0.1642, 0.4382, 0.6525], ["O", 0.009, 0.4833, 0.8494], ["Y", 0.8901, 0.5255, 0.6579], ["Y", 0.3153, 0.3343, 0.9324], ["O", 0.4428, 0.2623, 0.8451], ["O", 0.508, 0.6435, 0.8486], ["O", 0.8299, 0.3634, 0.791], ["Y", 0.3587, 0.41, 0.8236], ["Y", 0.6355, 0.1382, 0.657], ["O", 0.315, 0.6417, 0.6258], ["Y", 0.4455, 0.4892, 0.7094], ["Ta", 0.3429, 0.0361, 0.9453], ["N", 0.1595, 0.3536, 0.9615], ["Y", 0.0921, 0.3895, 0.8788], ["N", 0.2979, 0.5549, 0.9024], ["Y", 0.8944, 0.1951, 0.7162], ["Ta", 0.6655, 0.6762, 0.6553], ["O", 0.0691, 0.3998, 0.736], ["Y", 0.569, 0.9031, 0.9358], ["Y", 0.9861, 0.0182, 0.7958], ["O", 0.9409, 0.3266, 0.9155], ["O", 0.8237, 0.6594, 0.6263], ["Y", 0.7819, 0.3812, 0.8385], ["N", 0.8258, 0.6499, 0.9604], ["N", 0.7486, 0.0291, 0.9692], ["O", 0.482, 0.9791, 0.6254], ["O", 0.3855, 0.704, 0.9639], ["N", 0.1815, 0.842, 0.9589], ["N", 0.4934, 0.4851, 0.9631], ["Y", 0.8748, 0.589, 0.7807], ["O", 0.4834, 0.4482, 0.8959], ["O", 0.5224, 0.5213, 0.6248], ["Y", 0.1619, 0.0364, 0.6574], ["O", 0.8139, 0.3275, 0.6836], ["O", 0.1643, 0.8489, 0.6269], ["N", 0.6959, 0.3473, 0.8854], ["O", 0.8399, 0.8353, 0.6719], ["Y", 0.6891, 0.1267, 0.7819], ["Y", 0.1075, 0.6197, 0.7251], ["N", 0.3207, 0.1758, 0.9646], ["N", 0.8791, 0.5864, 0.7293], ["O", 0.823, 0.9769, 0.7282], ["O", 0.0328, 0.1619, 0.6715], ["N", 0.493, 0.0197, 0.9629], ["N", 0.3315, 0.1904, 0.6262], ["O", 0.096, 0.6222, 0.7754], ["O", 0.3357, 0.3783, 0.6687], ["O", 0.4499, 0.101, 0.7776], ["O", 0.0114, 0.8581, 0.8845], ["Ta", 0.861, 0.0286, 0.6509], ["O", 0.0247, 0.6317, 0.9115], ["Y", 0.3512, 0.054, 0.8218], ["Y", 0.9965, 0.8091, 0.9292], ["Y", 0.3277, 0.7557, 0.7868], ["N", 0.3768, 0.1155, 0.9066], ["N", 0.5607, 0.4506, 0.7906], ["O", 0.6678, 0.1489, 0.7329], ["O", 0.5296, 0.6991, 0.6768], ["Ta", 0.4301, 0.2747, 0.771], ["Ta", 0.4863, 0.3347, 0.6506], ["N", 0.1342, 0.587, 0.6774], ["O", 0.8509, 0.9905, 0.837], ["N", 0.6521, 0.3365, 0.6289]]}, "definitions": "The barrier for holes is the channel's valence edge less the insulator's, and that for electrons is the insulator's conduction edge less the channel's. By our own rule, the glass's valence edge passes over one filled level for every 20 anions, which in oxides usually puts it 0.2 to 0.7 eV under the highest, and with nitrogen can put it further. Its conduction edge passes over up to as many empty levels that are spread over fewer than ten atoms.", "run_times": ["r²SCAN and HSE06 on the channel's crystal (8 atoms): 8 s on 16 vCPUs (Intel Xeon).", "melt, quench and vibrations of the glass with PET-MAD, 6 runs (99 atoms): 2,468 to 2,972 s each on 4 vCPUs (AMD EPYC).", "r²SCAN relaxation of the glass in the DFT code, 6 runs (99 atoms): 147 to 1,969 s each on 16 vCPUs (AMD EPYC, Intel Xeon).", "levels of the glass in the DFT code, once with HSE06 and twice with dielectric-dependent PBE0, 6 runs (99 atoms): 269 to 788 s each on 16 vCPUs (Intel Xeon).", "melt and quench of the insulator on the channel with PET-MAD, 10 runs (275 atoms): 1,098 to 1,495 s each on 16 vCPUs (AMD EPYC).", "r²SCAN relaxation of the stack in the DFT code, 10 runs (371 atoms): 267 to 527 s each on 16 vCPUs (AMD EPYC, Intel Xeon)."]}